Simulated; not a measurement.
{"formula": "Li2HgSI2", "space_group": "Cmc2_1", "property": "Bader charges", "method": {"name": "r²SCAN+rVV10, with Bader's analysis of the density", "program": "our DFT code", "known_error": "In our tests on over 100 crystals, our DFT code's and VASP's mean charges of an element differed by 0.01 e in the median, and by about 0.3 e at most, in perchlorates, where our DFT code's match a calculation with all the electrons."}, "notes": ["A Bader charge is not an oxidation state: in a salt it's usually smaller, and in an alloy it also counts how the atoms share the space.", "Our own script averages the atoms' charges, and gives any maximum of the density on a bond between two like atoms of a non-metal or metalloid to those atoms.", "The values leave out spin–orbit coupling.", "The remaining notes are on the crystal's structure and ground state.", "The gap in r²SCAN+rVV10 is typically 20 to 30% too narrow, by our tests.", "With spin–orbit coupling a gap in r²SCAN+rVV10 is usually too narrow, so it needn't be nearer the real one than the gap without."], "values": {"mean_charges_e": {"Li": 0.89, "Hg": 0.56, "S": -0.74, "I": -0.81}, "mean_basin_volumes_Å3": {"Li": 4.0, "Hg": 26.1, "S": 32.2, "I": 54.5}}, "structure": {"cell": {"a": 13.438, "b": 7.392, "c": 7.085}, "sites": [["Li", "8b", 0.1616, 0.1564, 0], ["Hg", "4a", 0, 0.4759, 0.3608], ["S", "4a", 0, 0.2898, 0.0895], ["I", "8b", 0.1599, 0.1993, 0.6078]], "relaxed_in": "r²SCAN+rVV10", "starting_structure": "a calculated one, made by putting other elements into a structure from the Materials Project or the Crystallography Open Database and relaxing it with the learned potential PET-OMat"}, "ground_state": {"method": "r²SCAN+rVV10", "program": "our DFT code", "energy_above_hull_meV_per_atom": 0, "magnetic_order": "none"}, "run_times": {"this_property": ["Our DFT code, r²SCAN+rVV10 single point with Bader charges (12 atoms, 120 k-points): 40 s on 4 vCPUs (Intel Xeon)."]}}